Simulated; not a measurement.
{"formula": "YAu4Si2", "space_group": "Cmmm", "property": "relaxed structure and formation energy", "method": {"name": "r²SCAN", "program": "our DFT code", "known_error": "On alloys and other crystals with few anions or none in our tests, it missed measured formation enthalpies by 0.05 eV per atom and volumes by 1.5% on average. Its competing phases and elements may have used any of our builds. Put on one zero, their energies agreed within 0.13 meV per atom in nine of ten, but about one magnetic run in fifty ended in another state."}, "notes": ["A learned potential took the relaxation's first steps, and DFT finished it. No distortion of lower symmetry was looked for, except any that an order of spins or orbitals brings, so the crystal may be unstable against one.", "The values with spin–orbit coupling rest on a further run, with no atom moved. All the others leave it out. In our tests on six compounds, our DFT code and VASP differed by 0.01 eV per atom on average in the coupling's effect on the formation energy.", "The hull is built from a list of measured and predicted phases of these elements, in the same method. Most of those were relaxed by a learned potential and then loosely by DFT, which in a few left the potential's cell as it was.", "In our tests the cohesive energies of 22 transition metals missed by 0.4 eV per atom on average, and a compound carries its elements' errors in proportion.", "The states at the Fermi level are averaged over about 0.1 eV.", "A label such as Au1 counts that element's sites, in the structure's order.", "The formation energy is relative to hcp Y (ferromagnetic in r²SCAN, unlike the real metal; the moments lower that metal by about 40 meV per Y atom), fcc Au and diamond Si.", "Our list of phases has no other structure of this formula, so none was compared."], "values": {"formation_energy_eV_per_atom": -0.475, "energy_above_hull_meV_per_atom": 0, "cohesive_energy_eV_per_atom": 4.35, "band_gap_eV": 0.0, "states_at_fermi_level_per_eV_per_atom": 0.28, "unenhanced_sommerfeld_coefficient_mJ_per_K2_per_mol_of_atoms": 0.65, "density_g_per_cm3": 12.14, "volume_Å3_per_atom": 18.23, "magnetic_order": "none", "formation_energy_with_spin_orbit_eV_per_atom": -0.492, "band_gap_with_spin_orbit_eV": 0.0, "states_at_fermi_level_with_spin_orbit_per_eV_per_atom": 0.28, "dimensions_of_bonding": 3, "is_polar": false, "nearest_neighbours_Å": {"Si–Si": 2.32, "Au–Si": 2.47, "Y–Au": 3.19}, "neighbours": {"Y": "8 Au (4 at 3.19 and 4 at 3.21 Å) and 8 Si at 3.26 Å", "Au1": "2 Si at 2.47 Å (121° apart), 8 Au (2 at 3.02, 2 at 3.03 and 4 at 3.05 Å) and 2 Y at 3.21 Å", "Au2": "2 Si at 2.47 Å (122° apart), 8 Au (2 at 3.03 and 6 at 3.05 Å) and 2 Y at 3.19 Å", "Si": "1 Si at 2.32 Å, 4 Au at 2.47 Å and 4 Y at 3.26 Å"}, "lowest_mixture_of_other_formulas": [{"formula": "Y2Au6Si3", "space_group": "P-62m", "share_of_atoms": 0.786, "formation_energy_eV_per_atom": -0.58, "structure_is_from": "Alexandria"}, {"formula": "Au4Si", "space_group": "I-42m", "share_of_atoms": 0.179, "formation_energy_eV_per_atom": -0.019, "structure_is_from": "OQMD"}, {"formula": "Si", "share_of_atoms": 0.036}], "energy_above_that_mixture_meV_per_atom": -16}, "structure": {"cell": {"a": 4.319, "b": 13.705, "c": 4.311}, "sites": [["Y", "2a", 0, 0, 0], ["Au", "4i", 0, 0.3272, 0], ["Au", "4j", 0, 0.1714, 0.5], ["Si", "4j", 0, 0.4154, 0.5]], "relaxed_in": "r²SCAN", "before_relaxation": {"source": "a calculated one, made by putting other elements into a structure from the Materials Project or the Crystallography Open Database and relaxing it with the learned potential PET-OMat", "space_group": "Cmmm", "cell": {"a": 4.383, "b": 13.601, "c": 4.375}, "sites": [["Y", "2a", 0, 0, 0], ["Au", "4i", 0, 0.3285, 0], ["Au", "4j", 0, 0.1714, 0.5], ["Si", "4j", 0, 0.4144, 0.5]]}}, "notes_on_the_results": {"notes": ["The relaxed crystal is itself among the listed phases, one built by analogy with a form of CeAu₄Si₂.", "No lower state came from starting with parallel spins."]}, "run_times": {"relaxation_and_ground_state": ["Our DFT code, r²SCAN single point (7 atoms, 64 k-points, spin-polarised): 8 s on 4 vCPUs (AMD EPYC).", "Our DFT code, r²SCAN relaxation (7 atoms, 288 k-points, 5 steps): 18 s on 4 vCPUs (AMD EPYC).", "Our DFT code, r²SCAN relaxation (7 atoms, 672 k-points, 5 steps): 12 s on 16 vCPUs (AMD EPYC).", "Our DFT code, r²SCAN single point, 4 runs (7 atoms): from 7 s (280 k-points, light settings) to 14 s (672 k-points) on 4 vCPUs (AMD EPYC), summing to 45 s.", "Our DFT code, r²SCAN single point with band energies (7 atoms, 324 k-points, bands at 289 k-points): 8 s on 16 vCPUs (AMD EPYC).", "Our DFT code, r²SCAN single point with density of states (7 atoms, 189 k-points, 1,512-point k-mesh for the density of states): 14 s on 4 vCPUs (AMD EPYC).", "Our DFT code, r²SCAN+SOC single point with density of states (7 atoms, 189 k-points, 1,512-point k-mesh for the density of states): 21 s on 16 vCPUs (AMD EPYC).", "Together these used 17 vCPU-minutes."]}}